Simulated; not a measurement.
{"formula": "MgTa3B8", "space_group": "P6/mmm", "property": "Bader charges", "method": {"name": "r²SCAN, with Bader's analysis of the density", "program": "our DFT code", "known_error": "In our tests on over 100 crystals, our DFT code's and VASP's mean charges of an element differed by 0.01 e in the median, and by about 0.3 e at most, in perchlorates, where our DFT code's match a calculation with all the electrons."}, "notes": ["A Bader charge is not an oxidation state: in a salt it's usually smaller, and in an alloy it also counts how the atoms share the space.", "Our own script averages the atoms' charges, and gives any maximum of the density on a bond between two like atoms of a non-metal or metalloid to those atoms.", "Electrons between the atoms, as in an electride, count as an atom's unless the density has a maximum there.", "The values leave out spin–orbit coupling."], "structure": {"cell": {"a": 3.074, "c": 13.558}, "sites": [["Mg", "1a", 0, 0, 0], ["Ta", "1b", 0, 0, 0.5], ["Ta", "2e", 0, 0, 0.2588], ["B", "4h", "1/3", "2/3", 0.1316], ["B", "4h", "1/3", "2/3", 0.3783]], "relaxed_in": "r²SCAN", "starting_structure": "a calculated one, made by putting other elements into a structure from the Materials Project or the Crystallography Open Database and relaxing it with the learned potential PET-OMat"}, "values": {"mean_charges_e": {"Mg": 1.67, "Ta": 1.55, "B": -0.79}, "mean_basin_volumes_Å3": {"Mg": 5.0, "Ta": 11.3, "B": 9.0}}, "ground_state": {"method": "r²SCAN", "program": "our DFT code", "energy_above_hull_meV_per_atom": 81, "magnetic_order": "none"}, "run_times": {"this_property": ["Our DFT code, r²SCAN single point with Bader charges (12 atoms, 1,024 k-points): 29 s on 4 vCPUs (AMD EPYC)."]}}